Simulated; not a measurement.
{"material": "amorphous SiO₂/largely crystalline HfO₂ with an oxide layer of 50% Ba and 50% Ca", "family": "dipole layers between amorphous silica and largely crystalline hafnia", "design": {"dopant": "Ca", "codopant": "Ba", "share": 50}, "added_cations_1e14_per_cm2": {"Ba": 3.63, "Ca": 3.63}, "method": "Learned potentials made this structure. NEP89 quenched the two films, and PET-MAD relaxed them, and then, with every mass set to 25 u, melted the middle of the stack at 5000 K, held it at 3200 K for 4.5 ps, cooled it to 1400 K in 9 ps and then to 100 K, and relaxed it. r²SCAN at 500 eV (PAW, Γ point, dipole correction) then relaxed it for up to 12 steps, towards 0.12 eV/Å. Atoms tagged 0 stayed where the potentials put them, and those tagged 2 moved as one body. The undoped stacks' and crystalline oxides' values were calculated beforehand in the DFT code, with the same PAW files. A threshold shift is the vacuum step of a blank, which is the same stack with a layer of HfO₂, less this stack's.", "check_against_measurements": "This method missed its check: for six elements, differences between mean shifts were 0.32 V off, where 0.25 was allowed and predicting no change gives 0.44. That supports a large change's direction, and not its size. The other quantities are unchecked. No measured shift was compared for Ba. No measured shift was compared for Ca.", "limits": "There is no silicon channel, gate metal or fixed charge, and the layer was put at the interface by hand. The potentials have no explicit long-range electrostatics. PET-MAD's energies favour large dipoles more than r²SCAN's do, so it probably exaggerates differences between layers. The slab's free faces can set its gap. The melt's height is fixed by an assumed volume for each oxide, which the added thickness mostly repeats.", "note": "This is one small glass. Its step scatters from glass to glass by 0.6 to 1.2 V, depending on the layer, so only the mean of many is a prediction. A state's shares are as the DFT code divides it among the atoms, and another division would give other shares.", "zero_of_the_shifts": "The blank only adds HfO₂ to HfO₂, which should shift nothing, yet its vacuum step lies 0.26 ± 0.05 V from that of the stack with no layer, for an unknown cause. So the zero of these shifts is unsure by about that much, and those from the blank were mostly more negative than the measured ones.", "threshold_shift_of_all_cells_V": {"mean": -1.093, "standard_error": 0.077, "cells": 128, "mean_from_the_stack_with_no_layer": -0.828}, "r2SCAN": {"vacuum_step_hafnia_less_silica_eV": -0.67, "slab_gap_eV": 4.063, "highest_filled_state_shares": {"O": 0.94, "Si": 0.01, "Hf": 0.03, "Ca": 0.0, "Ba": 0.02}, "lowest_empty_state_shares": {"O": 0.63, "Si": 0.09, "Hf": 0.03, "Ca": 0.08, "Ba": 0.16}, "threshold_shift_V": -1.188, "largest_force_left_eV_per_angstrom": 0.084, "dopants": {"Ba": {"effective_coordination_number": 5.13, "oxygen_bond_angstrom": 2.681, "share_of_its_oxygens_on_Si": 0.75, "share_of_its_oxygens_on_Hf": 0.38}, "Ca": {"effective_coordination_number": 4.94, "oxygen_bond_angstrom": 2.282, "share_of_its_oxygens_on_Si": 0.58, "share_of_its_oxygens_on_Hf": 0.63}}, "Si_O_Si_bridges": 40, "oxygens_on_one_Si": 16, "O_O_bonds": 0}, "structure_from_the_learned_potentials": {"cell_angstrom": [10.5, 10.5, 29.0], "elements": "O O Si O Si O O O O O Si Si O O O O O O O Si O O Si O O O O O Si O O O O Si O Si O Si O O Si O O O Si O O O Si O Si Si Si Si Si O O O O O O O O O Si Si Si Si O Si O Si Hf O O O Hf Hf O O O O O O Hf Hf O O O O O O O O O O O O O O O Hf Hf O O Hf Hf O O Hf Hf O O O Hf O O Hf Hf Hf O Hf O O O O O Hf O O Hf Hf O Hf O O O O Hf Hf O O Hf Hf O Ca Ca Ba Ca O O O O Ca Ba O Ba O Ba O", "tags": "0001001101111000001110110011010100000101011001001011111111001111100000001122122121212221211112212222221121111222212211221121211222112111121211121111111111111111", "positions_angstrom": [[3.497, 2.172, 6.178], [4.709, 10.22, 8.505], [0.591, 2.062, 8.54], [7.369, 2.523, 9.38], [2.102, 1.363, 6.188], [1.678, 7.81, 5.08], [0.791, 1.815, 10.105], [3.664, 4.573, 12.69], [9.574, 1.588, 8.196], [8.795, 0.338, 10.276], [5.996, 3.379, 9.15], [0.077, 5.551, 11.734], [5.269, 3.728, 10.553], [1.025, 2.388, 5.522], [9.637, 4.157, 6.271], [4.038, 8.484, 5.732], [7.383, 0.137, 8.147], [5.687, 0.768, 6.338], [6.449, 10.103, 10.823], [3.174, 6.042, 12.198], [1.536, 6.297, 12.173], [10.448, 8.305, 8.813], [4.944, 9.865, 10.148], [10.001, 6.241, 10.359], [1.365, 6.654, 7.46], [8.922, 6.267, 7.891], [8.171, 8.151, 9.933], [2.345, 7.957, 9.736], [2.509, 8.99, 5.838], [0.804, 1.65, 12.67], [2.26, 10.498, 5.313], [3.751, 10.445, 11.009], [4.19, 7.248, 8.108], [8.236, 1.189, 9.015], [9.948, 6.637, 5.545], [6.011, 10.142, 7.479], [7.526, 5.428, 5.851], [3.868, 7.305, 9.676], [5.747, 3.474, 6.252], [4.236, 7.313, 15.925], [4.978, 2.168, 6.792], [9.58, 5.696, 12.961], [0.499, 4.031, 11.406], [4.911, 2.234, 8.435], [9.001, 5.64, 6.399], [5.236, 2.299, 16.504], [5.216, 6.1, 6.212], [1.629, 1.094, 7.736], [1.246, 2.606, 11.473], [0.963, 3.523, 7.899], [4.971, 7.155, 14.461], [9.299, 7.185, 9.226], [6.866, 2.505, 16.421], [4.245, 3.287, 11.775], [8.014, 9.51, 10.908], [3.688, 6.032, 10.635], [4.964, 8.236, 10.329], [2.845, 2.73, 11.197], [6.573, 4.87, 8.305], [2.074, 9.091, 7.39], [7.19, 3.368, 15.102], [2.988, 7.824, 18.179], [0.936, 9.873, 16.567], [4.965, 2.421, 12.893], [9.959, 9.362, 16.928], [6.244, 4.941, 6.698], [4.938, 7.596, 6.74], [1.471, 7.997, 8.386], [6.199, 8.6, 7.012], [1.042, 6.544, 5.861], [1.518, 5.007, 5.578], [0.704, 3.779, 6.297], [9.896, 9.006, 19.847], [2.784, 2.425, 18.356], [6.391, 6.527, 22.105], [9.891, 4.004, 21.915], [6.465, 3.967, 19.726], [8.141, 5.411, 22.397], [8.137, 9.29, 23.851], [8.172, 10.454, 20.292], [6.391, 4.002, 21.913], [8.135, 5.262, 20.204], [2.891, 6.526, 22.107], [9.549, 10.347, 18.195], [4.64, 5.412, 22.397], [1.139, 0.164, 22.383], [8.144, 6.852, 23.917], [8.04, 2.702, 20.217], [9.89, 1.283, 22.097], [9.939, 8.007, 17.868], [8.15, 7.967, 19.779], [9.972, 2.478, 18.567], [4.681, 5.204, 20.21], [4.638, 9.291, 23.855], [4.641, 6.851, 23.92], [1.076, 7.772, 19.843], [6.388, 9.254, 21.901], [4.639, 4.037, 23.866], [9.891, 6.529, 22.095], [4.638, 1.596, 23.912], [9.891, 9.257, 21.899], [6.391, 8.001, 23.488], [4.679, 6.635, 18.497], [4.56, 10.436, 20.199], [2.891, 9.252, 21.901], [8.093, 6.57, 18.164], [9.758, 4.027, 19.777], [4.456, 10.222, 16.294], [6.342, 5.432, 18.244], [1.14, 5.412, 22.396], [9.891, 7.999, 23.482], [1.141, 4.038, 23.868], [1.14, 1.595, 23.914], [2.367, 9.221, 14.358], [2.891, 8.001, 23.488], [2.89, 1.278, 22.096], [8.188, 6.686, 16.254], [4.455, 1.101, 18.126], [9.891, 2.745, 23.495], [6.39, 2.744, 23.493], [4.936, 2.683, 19.518], [2.858, 8.931, 16.27], [8.139, 4.037, 23.869], [1.193, 4.695, 20.153], [2.889, 4.002, 21.912], [4.677, 7.898, 20.052], [9.906, 5.448, 18.294], [4.639, 0.162, 22.381], [1.136, 6.85, 23.917], [6.39, 1.279, 22.099], [8.207, 1.369, 18.709], [3.104, 3.884, 19.663], [8.14, 1.595, 23.916], [2.87, 9.083, 19.818], [1.093, 10.351, 20.242], [7.784, 1.162, 16.4], [2.994, 5.302, 18.232], [1.139, 9.29, 23.854], [1.228, 6.509, 18.169], [8.14, 0.165, 22.382], [2.92, 10.28, 18.209], [6.28, 7.983, 18.063], [6.362, 9.186, 19.771], [2.89, 2.744, 23.491], [1.413, 7.073, 16.331], [4.88, 3.761, 14.716], [7.866, 5.441, 14.531], [1.293, 9.872, 11.455], [6.631, 9.286, 16.249], [7.262, 3.078, 17.907], [5.931, 8.426, 14.246], [5.707, 5.731, 14.369], [9.012, 9.39, 15.651], [1.102, 1.05, 18.23], [0.125, 7.668, 14.354], [3.833, 7.12, 13.182], [4.502, 10.424, 13.532], [8.735, 9.382, 12.33], [9.01, 0.98, 14.004], [6.389, 0.24, 18.409]]}, "structure_after_r2SCAN": {"cell_angstrom": [10.5, 10.5, 29.0], "elements": "O O Si O Si O O O O O Si Si O O O O O O O Si O O Si O O O O O Si O O O O Si O Si O Si O O Si O O O Si O O O Si O Si Si Si Si Si O O O O O O O O O Si Si Si Si O Si O Si Hf O O O Hf Hf O O O O O O Hf Hf O O O O O O O O O O O O O O O Hf Hf O O Hf Hf O O Hf Hf O O O Hf O O Hf Hf Hf O Hf O O O O O Hf O O Hf Hf O Hf O O O O Hf Hf O O Hf Hf O Ca Ca Ba Ca O O O O Ca Ba O Ba O Ba O", "tags": "0001001101111000001110110011010100000101011001001011111111001111100000001122122121212221211112212222221121111222212211221121211222112111121211121111111111111111", "positions_angstrom": [[3.497, 2.172, 6.178], [4.709, 10.22, 8.505], [0.591, 2.062, 8.54], [7.363, 2.524, 9.376], [2.102, 1.363, 6.188], [1.678, 7.81, 5.08], [0.804, 1.8, 10.096], [3.529, 4.647, 12.621], [9.574, 1.588, 8.196], [8.783, 0.363, 10.294], [5.998, 3.389, 9.134], [0.06, 5.537, 11.644], [5.272, 3.822, 10.506], [1.025, 2.388, 5.522], [9.637, 4.157, 6.271], [4.038, 8.484, 5.732], [7.383, 0.137, 8.147], [5.687, 0.768, 6.338], [6.463, 10.114, 10.8], [3.084, 6.108, 12.08], [1.459, 6.37, 12.066], [10.448, 8.305, 8.813], [4.958, 9.87, 10.149], [9.942, 6.229, 10.309], [1.365, 6.654, 7.46], [8.922, 6.267, 7.891], [8.141, 8.172, 9.87], [2.355, 8.007, 9.725], [2.509, 8.99, 5.838], [0.885, 1.735, 12.665], [2.26, 10.498, 5.313], [3.79, 10.49, 11.004], [4.19, 7.248, 8.108], [8.236, 1.189, 9.015], [9.948, 6.637, 5.545], [6.011, 10.142, 7.479], [7.526, 5.428, 5.851], [3.863, 7.333, 9.661], [5.747, 3.474, 6.252], [4.235, 7.426, 15.656], [4.978, 2.168, 6.792], [9.567, 5.614, 12.873], [0.554, 4.054, 11.281], [4.911, 2.234, 8.435], [9.001, 5.64, 6.399], [5.177, 2.37, 16.244], [5.216, 6.1, 6.212], [1.629, 1.094, 7.736], [1.297, 2.63, 11.418], [0.963, 3.523, 7.899], [4.932, 7.31, 14.17], [9.281, 7.208, 9.2], [6.8, 2.598, 16.141], [4.23, 3.409, 11.714], [8.019, 9.504, 10.88], [3.624, 6.014, 10.532], [4.965, 8.241, 10.326], [2.888, 2.757, 11.106], [6.573, 4.87, 8.305], [2.074, 9.091, 7.39], [7.085, 3.512, 14.858], [2.951, 7.901, 17.91], [0.912, 9.956, 16.272], [4.995, 2.629, 12.855], [9.931, 9.488, 16.644], [6.244, 4.941, 6.698], [4.938, 7.596, 6.74], [1.471, 7.997, 8.386], [6.199, 8.6, 7.012], [1.042, 6.544, 5.861], [1.518, 5.007, 5.578], [0.704, 3.779, 6.297], [9.882, 9.12, 19.544], [2.757, 2.518, 18.079], [6.369, 6.649, 21.785], [9.869, 4.126, 21.595], [6.441, 4.078, 19.416], [8.119, 5.534, 22.077], [8.115, 9.413, 23.531], [8.156, 10.571, 19.982], [6.369, 4.125, 21.593], [8.109, 5.383, 19.868], [2.869, 6.649, 21.786], [9.529, 10.471, 17.897], [4.618, 5.535, 22.077], [1.117, 0.286, 22.063], [8.122, 6.974, 23.597], [8.026, 2.821, 19.916], [9.868, 1.406, 21.777], [9.922, 8.118, 17.551], [8.14, 8.083, 19.466], [9.948, 2.597, 18.246], [4.661, 5.329, 19.895], [4.616, 9.414, 23.535], [4.619, 6.973, 23.6], [1.042, 7.876, 19.544], [6.366, 9.377, 21.581], [4.617, 4.16, 23.546], [9.869, 6.652, 21.775], [4.616, 1.718, 23.592], [9.869, 9.38, 21.579], [6.369, 8.124, 23.167], [4.665, 6.745, 18.207], [4.525, 10.566, 19.868], [2.869, 9.375, 21.581], [8.06, 6.679, 17.862], [9.734, 4.144, 19.453], [4.453, 10.261, 16.067], [6.312, 5.53, 17.909], [1.118, 5.534, 22.076], [9.869, 8.122, 23.162], [1.119, 4.16, 23.548], [1.118, 1.718, 23.594], [2.352, 9.356, 14.102], [2.869, 8.123, 23.168], [2.868, 1.401, 21.775], [8.14, 6.834, 15.944], [4.423, 1.177, 17.879], [9.869, 2.868, 23.175], [6.368, 2.867, 23.173], [4.908, 2.805, 19.226], [2.827, 9.012, 16.013], [8.117, 4.16, 23.549], [1.176, 4.841, 19.802], [2.867, 4.125, 21.592], [4.659, 8.03, 19.751], [9.874, 5.544, 17.956], [4.617, 0.285, 22.061], [1.114, 6.973, 23.597], [6.368, 1.401, 21.779], [8.186, 1.485, 18.42], [3.094, 3.993, 19.353], [8.118, 1.718, 23.595], [2.83, 9.187, 19.516], [1.063, 10.472, 19.919], [7.733, 1.275, 16.078], [3.0, 5.378, 17.896], [1.117, 9.413, 23.534], [1.22, 6.576, 17.89], [8.118, 0.288, 22.062], [2.867, 10.372, 17.905], [6.27, 8.078, 17.778], [6.352, 9.294, 19.462], [2.868, 2.867, 23.171], [1.432, 7.122, 16.048], [4.753, 4.001, 14.648], [7.765, 5.526, 14.255], [1.411, 9.841, 11.597], [6.644, 9.337, 15.959], [7.212, 3.174, 17.617], [5.879, 8.583, 13.94], [5.648, 5.883, 14.042], [8.974, 9.534, 15.38], [1.073, 1.172, 17.899], [-0.049, 7.692, 14.197], [3.743, 7.258, 12.96], [4.531, 10.716, 13.49], [8.764, 9.322, 12.278], [8.985, 1.122, 13.757], [6.38, 0.344, 18.114]]}, "run_times": ["melt and quench of 2 cells with the learned potential PET-MAD, 64 runs (160 atoms): 1,966 to 6,242 s each on 4 vCPUs (AMD EPYC, Intel Xeon).", "r²SCAN relaxation, 128 runs (160 atoms): 118 to 1,112 s each on 16 vCPUs (AMD EPYC, Intel Xeon).", "HSE06 single point, 4 runs (160 atoms): 519 to 1,405 s each on 16 vCPUs (AMD EPYC, Intel Xeon)."]}